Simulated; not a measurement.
{"formula": "Tl2CuPdCl6", "space_group": "I4/mmm", "property": "band gap", "method": {"name": "HSE06, without phonons or spin–orbit coupling", "program": "dft", "known_error": "In our tests HSE06 left no gap in two magnets that are measured to have one of about 1 eV or more."}, "notes": ["The calculation keeps the crystal's symmetry, so it could miss a gap that needs orbitals or charges to order, or atoms to pair.", "Spin–orbit coupling, which is left out, can open a gap in a partly filled 4d or 5d shell.", "The remaining notes are on the crystal's structure and ground state.", "r²SCAN binds monovalent Cu in halides too weakly against divalent Cu and the metal, by 0.3 to 0.5 eV for each Cu atom in our tests against measurement. So it makes the real CuCl, CuBr and CuI unstable, and halides with less Cu too stable.", "Without a U, r²SCAN can turn an insulating oxide or halide with moments into a metal.", "r²SCAN can give a metal moments that are too large, or that the real one lacks, and can choose the wrong order."], "caution": "Some of these results are doubtful; see the notes after them.", "structure": {"cell": {"a": 6.928, "c": 9.72}, "sites": [["Tl", "4d", 0, 0.5, 0.25], ["Cu", "2a", 0, 0, 0], ["Pd", "2b", 0, 0, 0.5], ["Cl", "4e", 0, 0, 0.2375], ["Cl", "8h", 0.2543, 0.2543, 0]], "relaxed_in": "r²SCAN", "starting_structure": "a calculated one from the Open Quantum Materials Database"}, "values": {"band_gap_eV": 0.0, "sizes_of_the_largest_moments_within_atomic_spheres_μB": {"Pd": 0.85, "Cu": 0.23}}, "ground_state": {"method": "r²SCAN", "program": "dft", "energy_above_hull_meV_per_atom": 17, "band_gap_eV": 0.0, "band_gap_with_spin_orbit_eV": 0.0, "magnetic_order": "ferromagnetic"}, "notes_on_the_results": {"notes": ["Neither spin has a gap at the Fermi level in HSE06.", "HSE06's run for the gap ends with other moments than the ground state's: the net moment per formula unit goes from 0.58 to 0.91 μB.", "The remaining notes are on the crystal's structure and ground state.", "The crystal's relaxation began in space group C2/m with 10 atoms in the primitive cell, and ended within 0.03 Å of the higher symmetry of space group I4/mmm."]}, "run_times": {"this_property": ["HSE06 single point with band energies, 2 runs (10 atoms, 4×4×4 k-mesh, bands at 4 k-points, spin-polarised): 59 to 61 s each on 16 vCPUs (Intel Xeon).", "PBEsol+U single point, 6 runs (10 atoms, 16 k-points, spin-polarised): 8 to 18 s each on 4 vCPUs (Intel Xeon), summing to 70 s.", "PBEsol+U search for the lowest filling of the orbitals (10 atoms, 16 k-points, spin-polarised, light settings): 30 s on 4 vCPUs (Intel Xeon).", "Together these used 39 vCPU-minutes."]}}